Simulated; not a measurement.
{"formula": "Ti4Mn2In5", "space_group": "P2/m", "property": "electric field gradients and quadrupole couplings", "method": {"name": "r²SCAN", "program": "dft", "known_error": "In our tests on 74 crystals, none a known magnet or with a U, 83 quadrupole couplings lay typically 10% from the measured ones, but small ones can be far off, and in four salts with nearly degenerate d orbitals Fe's Mössbauer splittings were mostly 1.6 to 3 times too large."}, "notes": ["The gradients are for atoms at rest. Vzz is the tensor's principal value of largest size. A coupling is the size of eQVzz/h, for the isotope's tabulated quadrupole moment Q (Stone, IAEA, INDC(NDS)-0833, 2021). A site's number counts its element's sites in the structure's order.", "Spin–orbit coupling is left out, which can move the gradients at and beside In. In our tests it moved some heavy elements' by next to nothing, and Bi's in Bi₂Se₃ by over half.", "The gradients are those of the magnetic state, whose order, uneven filling of the orbitals or slight distortion can give a site a gradient or an asymmetry that the structure's symmetry forbids. Where it makes a site's atoms differ, the largest is given. An NQR line leaves out the hyperfine field of that order, which would split it.", "The remaining notes are on the crystal's structure and ground state.", "r²SCAN can give a metal moments that are too large, or that the real one lacks, and can choose the wrong order."], "caution": "Some of these results are doubtful; see the notes after them.", "values": {"sites": {"Ti1": {"Vzz_1e21_V_per_m2": 2.86, "asymmetry": 0.96, "isotope": "49Ti", "quadrupole_coupling_size_MHz": 17.1, "highest_NQR_line_MHz": 3.3}, "Ti2": {"Vzz_1e21_V_per_m2": 3.13, "asymmetry": 0.73, "isotope": "49Ti", "quadrupole_coupling_size_MHz": 18.7, "highest_NQR_line_MHz": 3.78}, "Mn": {"Vzz_1e21_V_per_m2": -4.75, "asymmetry": 0.02, "isotope": "55Mn", "quadrupole_coupling_size_MHz": 37.9, "highest_NQR_line_MHz": 11.4}, "In1": {"Vzz_1e21_V_per_m2": 15.9, "asymmetry": 0.97, "Vzz_axis": "at 86° to its shortest bond (to Ti)", "isotope": "115In", "quadrupole_coupling_size_MHz": 296, "highest_NQR_line_MHz": 45.4}, "In2": {"Vzz_1e21_V_per_m2": -11.7, "asymmetry": 0.19, "Vzz_axis": "at 15° to its shortest bond (to Mn)", "isotope": "115In", "quadrupole_coupling_size_MHz": 218, "highest_NQR_line_MHz": 36.3}, "In3": {"Vzz_1e21_V_per_m2": -12.8, "asymmetry": 0.31, "Vzz_axis": "towards a neighbouring Mn", "isotope": "115In", "quadrupole_coupling_size_MHz": 239, "highest_NQR_line_MHz": 39.6}}}, "structure": {"cell": {"a": 7.462, "b": 3.098, "c": 9.031, "beta": 94.87}, "sites": [["Ti", "2m", 0.3002, 0, 0.1507], ["Ti", "2m", 0.2969, 0, 0.5677], ["Mn", "2n", 0.4209, 0.5, 0.3664], ["In", "1b", 0, 0.5, 0], ["In", "2n", 0.0399, 0.5, 0.3364], ["In", "2n", 0.3552, 0.5, 0.8633]], "relaxed_in": "r²SCAN", "starting_structure": "a calculated one from the Open Quantum Materials Database"}, "ground_state": {"method": "r²SCAN", "program": "dft", "energy_above_hull_meV_per_atom": 45, "magnetic_order": "antiferromagnetic"}, "notes_on_the_results": {"notes": ["By Löwdin's projections, In1's p orbital along the axis of Vzz holds 0.59 electrons, and the two across it 0.82 each on average; In2's p orbital along the axis of Vzz holds 0.95 electrons, and the two across it 0.72 each on average; In3's p orbital along the axis of Vzz holds 0.94 electrons, and the two across it 0.73 each on average. These counts move charge from anions to cations, so they compare only between sites with like neighbours, and to about 0.03 electron. In our tests such counts followed large changes of a gradient, but not always those of about 10%.", "At Ti1, Ti2 and Mn, a coarser mesh of k-points may change the gradient by up to a quarter, or by 0.04 × 10²¹ V/m² where it is small.", "Where the asymmetry is near 1, Vzz's sign and axis say little."]}, "run_times": {"this_property": ["r²SCAN single point with electric field gradients, 2 runs (22 atoms, spin-polarised): 54 s (240 k-points) and 1.8 min (462 k-points) on 16 vCPUs (AMD EPYC).", "r²SCAN single point (22 atoms, 240 k-points, spin-polarised): 1.7 min on 16 vCPUs (AMD EPYC).", "Together these used 71 vCPU-minutes."]}}